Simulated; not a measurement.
{"formula": "Ba2Fe2O5", "space_group": "Imma", "property": "altermagnetism and spin splitting", "method": {"name": "r²SCAN+U (U = 2.5 eV on Fe)", "program": "dft", "known_error": "Its classing of a given order agreed with a second analysis for all 137 antiferromagnets in our tests, so it is as sure as the calculated order and structure."}, "notes": ["The remaining notes are on the crystal's structure and ground state.", "In our tests on oxides, the gap in r²SCAN with a U missed measured ones by 0.5 eV on average, and was about as often too wide as too narrow.", "r²SCAN+U can choose the wrong magnetic order, or give one to a crystal that really has none."], "caution": "The crystal's structure or ground state is in some doubt; see the notes after the results.", "values": {"is_altermagnet": false, "largest_spin_moment_within_a_sphere_μB": 3.96, "best_other_order_less_best_altermagnet_meV_per_magnetic_atom": -28}, "measured": ["Measured on BaFeO2.5 (monoclinic vacancy-ordered perovskite, P21/c): ordered moment 4.2 μB (for Fe, 300 K, neutron powder diffraction).", "Measured on BaFeO2.5 (monoclinic vacancy-ordered perovskite, P21/c): ordered moment 3.8 μB (for Fe, 300 K, neutron powder diffraction)."], "structure": {"cell": {"a": 5.795, "b": 15.535, "c": 5.885}, "sites": [["Ba", "8h", 0, 0.1163, 0.5003], ["Fe", "4a", 0, 0, 0], ["Fe", "4e", 0, 0.25, 0.0528], ["O", "4c", 0.25, 0.25, 0.25], ["O", "8g", 0.25, 0.0078, 0.25], ["O", "8h", 0, 0.1375, 0.9451]], "relaxed_in": "r²SCAN+U (U = 2.5 eV on Fe)", "starting_structure": "a calculated one from the Materials Project"}, "ground_state": {"method": "r²SCAN+U", "program": "dft", "energy_above_hull_meV_per_atom": 22, "magnetic_order": "antiferromagnetic"}, "notes_on_the_results": {"notes": ["In the calculated order, spins are opposed in all of the Fe2–Fe2 pairs at 3.71 Å and in all of the Fe1–Fe2 pairs at 3.90 Å. An element's sites are numbered as they come in the structure. The real crystal's pattern can be another.", "It isn't an altermagnet, since a translation takes one spin's atoms to the other's, which makes the two spins' bands the same at every k-point. Of the orders that were searched, the best altermagnet lies 28 meV per Fe higher. That compares the best order of each sort on the structure and k-points of the search's rougher runs, and so leaves out what each gains by relaxing.", "The remaining notes are on the crystal's structure and ground state.", "The crystal's relaxation began in space group Ima2 with 18 atoms in the primitive cell, and ended within 0.03 Å of the higher symmetry of space group Imma.", "The crystal lies 22 meV per atom above another structure of this formula, one from the Materials Project in space group P2_1/c."]}}